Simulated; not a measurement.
{"formula": "CaSi2", "space_group": "I4_1/amd", "property": "optical response and colour of a metal", "method": {"name": "r²SCAN", "program": "dft", "known_error": "In our tests on 21 metals, its reflectance near 633 nm missed the measured one by 4 percentage points in the median, but by 19 to 28 in copper, TiN and AuAl₂, and in an earlier test by 38 in VN."}, "notes": ["The spectrum is that of independent particles, without local fields or spin–orbit coupling. The free electrons' damping isn't calculated, but taken as 0.1 eV. The transitions between bands are smeared by 0.1 eV, and their lifetimes, which would smooth peaks and dips, are left out.", "A reflectance is a flat surface's at normal incidence, and the colour is that of its mirror reflection in daylight. They and ε are means over polarisations. The film is free-standing and has that mean ε, and the sunlight is AM1.5G. The sphere is far smaller than the wavelength, and a value for a range is a mean over photon energy. The dip is the lowest clear local minimum from 390 to 750 nm, and its place is only rough.", "The lowest plasmon is taken as the first energy at which ε₁ rises through zero with an ε₂ under 2, or under 5 if that zero is sharp. The strongest peak of energy loss can lie far higher. Over 8 eV ε₁ often grazes zero, so the plasmon can be many eV wide, and another zero could have counted. Its energy hasn't been tested against measurement.", "The remaining notes are on the crystal's structure and ground state.", "A real form can lie above another if it is made at high pressure or temperature. DFT can also misrank two forms, as r²SCAN puts rutile above anatase, and hcp Co above bcc."], "structure": {"origin_choice": 2, "cell": {"a": 4.261, "c": 13.516}, "sites": [["Ca", "4a", 0, 0.75, 0.125], ["Si", "8e", 0, 0.25, 0.2902]], "relaxed_in": "r²SCAN", "starting_structure": "a calculated one from the Materials Project"}, "values": {"unscreened_plasma_energy_of_free_electrons_eV": 4.15, "least_unscreened_plasma_energy_over_polarisations_eV": 3.18, "polarisation_of_plasmon_and_onset": "across c", "lowest_plasmon_eV": 15.11, "interband_onset_eV": null, "reflectance_percent": {"450 nm": 40, "550 nm": 41, "633 nm": 55, "650 nm": 58}, "permittivity_at_633_nm": {"ε1": -3.3, "ε2": 11}, "dip_in_reflectance": {"wavelength_nm": 500, "reflectance_percent": 38}, "interband_ε2": {"0.5 eV": 44, "0.75 eV": 45, "1 eV": 43, "1.25 eV": 24, "1.5 eV": 19, "2 eV": 10, "3 eV": 12, "5 eV": 7.5}, "plasmonic_quality_−ε1/ε2_at_633_nm": 0.31, "colour_CIELAB": {"L*": 72, "a*": 10, "b*": 4, "C*": 11}, "sunlight_absorbed_by_an_opaque_piece_percent": 41, "daylight_through_a_10_nm_film_percent": 41, "width_of_hyperbolic_range_eV": 0.0, "absorption_of_a_small_sphere_in_water_um2_per_um3": {"400 to 700 nm": 22, "700 to 1350 nm": 5.0}, "mean_interband_ε2_from_800_to_2500_nm": 35}, "ground_state": {"method": "r²SCAN", "program": "dft", "energy_above_hull_meV_per_atom": 24, "magnetic_order": "none"}, "notes_on_the_results": {"notes": ["The free electrons' plasma energy is 4.15 eV (4.6 across c and 3.2 along c). The plasmon is given for light polarised across c, where the crystal conducts best. That polarisation's ε₁ first rises through zero at 2.33 eV, but with an ε₂ of 6.9 that is too damped to count as a plasmon. The lowest zero that is sharp, or has little loss, is the plasmon at 15.11 eV.", "Up to 8 eV, the mean ε₂ of the transitions between bands has a local peak of 13 at 3.6 eV. For light polarised across c, the ε₂ of the transitions between bands is already over 1 at 0.3 eV, the lowest energy that is looked at, so no onset is given. A clear window, in which it stays under 1 just above the plasmon, is looked for only where the plasmon lies under 5 eV.", "At 633 nm, by axis, ε is −5.3 + 7.3i across c and 0.53 + 17i along c. Depending on the polarisation, it reflects 57% across c and 51% along c, a contrast of 6 points.", "Between 0.5 and 5 eV, a small sphere of it in water absorbs with its most prominent peak at 2.14 eV, where its cross-section for each volume is 26 μm² per μm³ and ε is −2.4 + 6.8i for the polarisation that absorbs most. By 5 eV that cross-section has risen further, to 70. The sphere's plasmon needs ε₁ near −3.5 and a small ε₂.", "From 0.53 eV to 1.60 eV, ε₁ is negative for one polarisation and positive for another, and that is the widest of several such stretches. But to count as hyperbolic it has to be larger in size than ε₂ in both, and no such range is 0.05 eV wide. Within that stretch it comes nearest at 0.99 eV, where ε is −29 + 49i across c and 22 + 37i along c.", "The remaining notes are on the crystal's structure and ground state.", "The crystal lies 24 meV per atom above another structure of this formula, one from the Materials Project in space group R-3m."]}, "run_times": {"this_property": ["r²SCAN single point with independent-particle optics (6 atoms, 512 k-points, 46 empty bands): 2.5 min on 4 vCPUs (AMD EPYC)."]}}